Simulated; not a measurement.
{"formula": "LaTiO3", "space_group": "Pnma", "property": "barrier to an ion's migration", "of": {"ion": "O", "charge": -2, "mechanism": "vacancy", "path": "the easiest that leads in all three directions"}, "method": {"name": "r²SCAN+U (U = 1.4 eV on Ti) in a supercell, on paths from nudged elastic bands in the learned potential PET-OMat", "program": "The DFT code, with UPET 0.3.1 and ASE 3.30 for the paths", "known_error": "For doubly charged ions in magnets we have compared only two barriers with measurements, and r²SCAN+U was within the measured range for Co in CoO, and 0.4 eV above it for Ni in NiO, where half of that came from a saddle that ended in a higher electronic state."}, "notes": ["Those differ slightly, which adds to the error of any difference between the runs, and can by itself fail a check.", "The barrier is the least energy, above the lowest form of one isolated vacancy, at which the hops that were found join into one network in three directions. The energy to make the vacancy, its binding to other defects, and zero-point motion are left out.", "The supercell has 80 atoms and repeats every 11.2 Å, with the crystal's lattice held. The vacancy is made by removing O²⁻, against a uniform background charge, so no polaron goes with it.", "The potential's own values and the size corrections come from structures that the learned potential PET-OMat relaxed and DFT didn't. The potential was trained on PBE, and has no notion of charge.", "Each energy has its own size correction, for the strain between the defect and its periodic copies, which the potential finds in a cell of 320 atoms. By a sum over point charges, the charge's interaction with its copies makes the barrier too high by about 0.5 eV divided by the static permittivity, which wasn't calculated.", "The limiting hop is that of DFT's path, and needn't be the one that sets the potential's own barrier.", "PET-OMat takes no spins as input, and learned mostly from parallel ones.", "An element's sites are numbered in the order in which the structure lists them.", "Fixed settings of the search for hops, unless a run says otherwise: BFGS relaxes the defect's forms to 0.015 eV/Å or for 150 steps, whichever comes first. A band starts with 5 to 9 images between its ends, and has springs of 1 eV/Å² and the improved tangent. FIRE moves it to 0.3 eV/Å or for 25 steps, and then, with its top image climbing and looser limits for the others, to 0.04 eV/Å or for 80 steps. A band that passes a resting place is split there. A top image that hasn't settled is then moved on its own, by BFGS. A hop is given up if its ends relax to other places, if over 0.12 eV/Å is left on its top image, or if an atom jumps over 2.2 Å between images. In a larger cell BFGS relaxes each form and saddle to 0.01 eV/Å or for 110 steps, with a saddle kept from moving along its band. Any band still running 120 minutes into the search is stopped, and so is any relaxation at 180 minutes.", "Fixed settings of DFT's correction of a hop: it takes up to 10 quasi-Newton steps, which start from the potential's force constants and move no atom over 0.2 Å. They end once the next is predicted to change the energy by under 0.02 eV, or 0.06 after the last that is allowed, and that change is added. A saddle whose first forces reach 0.15 eV/Å (rms) is also tested by a step off it, if any step is left.", "The remaining notes are on the crystal's structure and ground state.", "r²SCAN+U can choose the wrong magnetic order, or give one to a crystal that really has none.", "A U can give moments to a compound with one d electron that really has none, as it does the metal SrVO₃, and VO₂, whose ions really pair."], "caution": "Some of these results are doubtful; see the notes after them.", "values": {"barrier_in_all_three_directions_eV": 1.38, "hops_calculated_in_DFT": [{"between": "O2 and O2", "length_Å": 2.86, "direction": "in the ac plane", "saddle_above_the_lowest_form_eV": 1.31}, {"between": "O2 and O1", "length_Å": 2.93, "direction": "along ⟨221⟩", "saddle_above_the_lowest_form_eV": 1.34}, {"between": "O2 and O1", "length_Å": 2.92, "saddle_above_the_lowest_form_eV": 1.38}, {"between": "O2 and O2", "length_Å": 2.94, "saddle_above_the_lowest_form_eV": 1.42}, {"between": "O2 and O1", "length_Å": 2.89, "direction": "along ⟨112⟩", "saddle_above_the_lowest_form_eV": 1.44}, {"between": "O2 and O1", "length_Å": 2.85, "saddle_above_the_lowest_form_eV": 1.47}], "energy_above_the_lowest_form_eV": {"O2": 0.0, "O1": 0.08}, "neighbours_of_the_moving_ion": {"at_the_limiting_saddle": "1 Ti at 1.86 Å and 2 La at 2.35 to 2.48 Å", "nearest_other_atom_there": "O at 2.64 Å", "nearest_Ti_there_had_they_not_moved": "1.84 Å", "nearest_Ti_when_it_is_on_its_lattice_site": "2 at 2.05 Å"}, "size_correction_in_the_barrier_eV": 0.0, "by_the_learned_potential_alone": {"barrier_in_all_three_directions_eV": 1.44, "energies_along_the_limiting_hop_without_size_correction_eV": [0.02, 0.21, 0.72, 1.23, 1.52, 0.7, 0.0], "limiting_hop_bows_by_Å": 0.5}}, "structure": {"cell": {"a": 5.637, "b": 7.963, "c": 5.621}, "sites": [["La", "4c", 0.0517, 0.25, 0.4922], ["Ti", "4a", 0, 0, 0], ["O", "4c", 0.4907, 0.25, 0.585], ["O", "8d", 0.1999, 0.5424, 0.7093]], "relaxed_in": "r²SCAN+U (U = 1.4 eV on Ti)", "starting_structure": "a measured one from the Crystallography Open Database"}, "ground_state": {"method": "r²SCAN+U", "program": "dft", "energy_above_hull_meV_per_atom": 0, "magnetic_order": "antiferromagnetic"}, "notes_on_the_results": {"notes": ["As the potential relaxes it, without DFT, the vacancy is lowest at O1. It is 0.02 eV higher at O2.", "The supercell's net moment is 0.0 μB with the vacancy at rest, and 0.0 at the saddle. Each was started from one pattern of spins, and other states of the spins or orbitals, which weren't searched, could shift the barrier.", "On the potential's vacancy and saddle, r²SCAN+U found forces of 0.42 eV/Å (rms). Relaxing them in r²SCAN+U moved atoms by up to 0.18 Å. That took 4 steps for the vacancy and 3 steps for the saddle.", "The easiest path, which crosses the crystal along a, takes 1.31 eV, by a calculation that rests partly on structures which only the potential relaxed.", "In the supercell the potential has 1.40 eV for the saddle that limits its own easiest path, and on the same structures, with no atom moved, a second potential, MACE-MPA-0, has 1.25 eV.", "The search follows a limited number of forms and hops, and can miss a lower path. Of 13 candidate hops, 9 were followed to a saddle.", "The remaining notes are on the crystal's structure and ground state.", "The lowest calculated mixture of competing phases rests on the fitted energy of Ti, with which that metal's compounds are usually off by 0.1 eV for each of its atoms, and seldom by over 0.3. Alloys and other metal-rich compounds of Ti are left out in r²SCAN+U, and one of them might lower the mixture."]}, "run_times": {"this_property": ["The learned potential PET-OMat, relaxations and nudged elastic bands for a vacancy's hops (79 atoms, at least 9 paths, minima and saddles relaxed again with 319 atoms): 6.6 min on 16 vCPUs (AMD EPYC).", "The learned potential PET-OMat, finite-difference Hessian to precondition DFT's steps, 8 runs (79 atoms): 44 to 58 s each on 4 vCPUs, summing to 6.8 min.", "r²SCAN+U single point, with its SCF unconverged (79 atoms, 1 k-point, spin-polarised, charged cell): 12 min on 4 vCPUs (AMD EPYC).", "r²SCAN+U single point (79 atoms, 1 k-point, spin-polarised, charged cell): 6.0 min on 16 vCPUs (AMD EPYC).", "r²SCAN+U single point, 42 runs (79 atoms, 1 k-point, spin-polarised, charged cell): 71 s to 7.2 min each on 4 vCPUs (AMD EPYC), summing to 78 min.", "Together these used 9.8 vCPU-hours."]}}